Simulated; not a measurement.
{"formula": "Ga4Sb3As", "space_group": "P-43m", "property": "point defect", "of": {"defect": "O on As's site"}, "method": {"name": "HSE06 supercell at one k-point, with the atoms held where r²SCAN+rVV10 left them after a search in PBEsol, and corrected for its size", "program": "VASP 6.6.1, with our DFT code for the band gap and the permittivities, and pydefect 0.10.1 for the correction", "known_error": "Twenty donors' levels were 0.13 eV from measured ones on average, but the eight deeper than 0.1 eV were 0.3 off and the worst 1.2."}, "notes": ["Charges from +1 to −1 were calculated, in a supercell of 48 atoms whose images lie 10.4 Å apart. There, at one mean-value k-point, away from Γ, VASP relaxed nine defect structures with PBEsol, and then, with r²SCAN+rVV10, the best at each charge that the defect held. A relaxation stops, often at its first step in the second functional, once it is predicted to gain under 4 meV more in the first or 8 meV in the second, and that gain is counted. One that runs out of steps may have up to 50 meV left. The size correction (after Kumagai and Oba) uses a static permittivity of 14.5, from our DFT code's perturbation theory with r²SCAN. That functional gives this crystal a direct gap of only 0.37 eV, so the permittivity is a rough one, from a coarse k-mesh that avoids the points of high symmetry.", "Only the nearest neighbours are listed, so longer bonds may be left out.", "The remaining notes are on the crystal's structure and ground state.", "With spin–orbit coupling a gap in r²SCAN+rVV10 is usually too narrow, so it needn't be nearer the real one than the gap without."], "caution": "Some of these results are doubtful; see the notes after them.", "structure": {"cell": {"a": 5.993}, "sites": [["Ga", "4e", 0.241, 0.241, 0.241], ["Sb", "3c", 0, 0.5, 0.5], ["As", "1a", 0, 0, 0]], "relaxed_in": "r²SCAN+rVV10", "starting_structure": "an ordered model of a disordered alloy, made by putting other elements into a structure from the Materials Project or the Crystallography Open Database and relaxing it with the learned potential PET-OMat"}, "values": {"host_band_gap_eV": 0.47, "stable_charges": [1, 0, -1], "transition_levels": [{"charges": "+1/0", "above_valence_band_eV": 0.39, "below_conduction_band_eV": 0.07}, {"charges": "0/-1", "above_valence_band_eV": 0.41, "below_conduction_band_eV": 0.06}]}, "ground_state": {"method": "r²SCAN+rVV10", "program": "our DFT code", "energy_above_hull_meV_per_atom": 24, "magnetic_order": "none"}, "notes_on_the_results": {"notes": ["VASP then ran HSE06 on three of the defect's structures and on the perfect cell, with the atoms held. Those are the states that were stable in r²SCAN or might become so, and the hybrid hasn't tested any other charge. The valence-band top is the perfect cell's highest level, moved by r²SCAN's step from its k-point to the true top, and the gap of 0.5 eV is HSE06's by our DFT code. Spin–orbit coupling is left out, and may narrow that gap by up to a few tenths of an eV.", "As the Fermi level rises through the gap, the defect's charge goes from +1 to 0, then −1. (+1/0) lies 0.39 eV above the valence-band top and 0.07 eV below the conduction-band bottom. (0/−1) lies 0.41 eV above the valence-band top and 0.06 eV below the conduction-band bottom.", "Counting from the valence-band top, the study from r²SCAN+rVV10's energies, in the same gap, has (+1/0) at 0.23 eV; (0/−1) at 0.30 eV.", "At a charge of +1, it has 4 Ga at 2.16 to 2.21 Å, where As had 4 Ga at 2.50 Å. At a charge of 0, with one unpaired electron and 36% of the atoms' spin on four Ga, it has 4 Ga at 2.15 to 2.19 Å, where As had 4 Ga at 2.50 Å. At a charge of −1, it has 3 Ga at 2.02 Å, where As had 4 Ga at 2.50 Å, and lies 0.7 Å off the site.", "The charge 0 is stable by only 0.01 eV, which is within this method's error, so it may not be stable at all. The level (0/−1) lies so near the conduction-band bottom that the charge −1 may not be stable.", "The remaining notes are on the crystal's structure and ground state.", "In r²SCAN+rVV10, a gap as narrow as this crystal's is often half the real one, or less."]}, "run_times": {"this_property": ["Our DFT code, r²SCAN single point, 2 runs (8 atoms): 6 s (54 k-points) and 9 s (256 k-points) on 4 vCPUs (AMD EPYC).", "Our DFT code, r²SCAN single point with band energies, 4 runs (8 atoms): from 7 s (108 k-points, bands at 3 k-points) to 15 s (108 k-points, bands at 51 k-points) on 4 vCPUs (AMD EPYC), summing to 39 s.", "Our DFT code, HSE06 single point with band energies, 2 runs (8 atoms, 5×5×5 k-mesh): 58 s (bands at 3 k-points) and 59 s (bands at 1 k-point) on 16 vCPUs (AMD EPYC).", "Our DFT code, r²SCAN DFPT permittivity and Born charges with their ground state (8 atoms, 54 k-points): 1.9 min on 4 vCPUs (AMD EPYC).", "Our DFT code, r²SCAN DFPT Γ-point phonons with their ground state (8 atoms, 54 k-points): 10 min on 4 vCPUs (AMD EPYC).", "pydefect, finite-size charge corrections, 10 runs: 2 to 3 s each on 4 vCPUs, summing to 22 s.", "Its runs, timed or not, include those on the perfect crystal, and the semilocal search for the defect's structures."]}}